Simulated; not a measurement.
{"formula": "K3Tl3RuO8", "space_group": "C2/m", "property": "electric field gradients and quadrupole couplings", "method": {"name": "r²SCAN", "program": "dft", "known_error": "In our tests on 74 crystals, none a known magnet or with a U, 83 quadrupole couplings lay typically 10% from the measured ones, but small ones can be far off, and in four salts with nearly degenerate d orbitals Fe's Mössbauer splittings were mostly 1.6 to 3 times too large."}, "notes": ["The gradients are for atoms at rest. Vzz is the tensor's principal value of largest size. A coupling is the size of eQVzz/h, for the isotope's tabulated quadrupole moment Q (Stone, IAEA, INDC(NDS)-0833, 2021). A site's number counts its element's sites in the structure's order.", "Spin–orbit coupling is left out, which can move the gradients at and beside Tl. In our tests it moved some heavy elements' by next to nothing, and Bi's in Bi₂Se₃ by over half.", "We haven't compared a gradient at Tl1 and Tl2 with measurement, so the known error doesn't cover it.", "The gradients are those of the magnetic state, whose order, uneven filling of the orbitals or slight distortion can give a site a gradient or an asymmetry that the structure's symmetry forbids. Where it makes a site's atoms differ, the largest is given. An NQR line leaves out the hyperfine field of that order, which would split it.", "The remaining notes are on the crystal's structure and ground state.", "Without a U, r²SCAN can turn an insulating oxide or halide with moments into a metal.", "The magnetic orders were compared without spin–orbit coupling, which is strong on Ru, and can change which is lowest.", "r²SCAN can give a metal moments that are too large, or that the real one lacks, and can choose the wrong order."], "caution": "Some of these results are doubtful; see the notes after them.", "structure": {"cell": {"a": 11.609, "b": 6.82, "c": 7.326, "beta": 122.75}, "sites": [["K", "2a", 0, 0, 0], ["K", "4e", 0.25, 0.25, 0], ["Tl", "2d", 0, 0.5, 0.5], ["Tl", "4f", 0.25, 0.25, 0.5], ["Ru", "2c", 0, 0, 0.5], ["O", "4i", 0.2046, 0, 0.6756], ["O", "4i", 0.2767, 0, 0.3055], ["O", "8j", 0.0138, 0.2107, 0.3248]], "relaxed_in": "r²SCAN", "starting_structure": "a calculated one from the Alexandria database"}, "values": {"sites": {"K1": {"Vzz_1e21_V_per_m2": -4.41, "asymmetry": 0.05, "Vzz_axis": "at 36° to its shortest bond (to O)", "isotope": "39K", "quadrupole_coupling_size_MHz": 6.43, "highest_NQR_line_MHz": 3.22}, "K2": {"Vzz_1e21_V_per_m2": -4.4, "asymmetry": 0.11, "Vzz_axis": "at 38° to its shortest bond (to O)", "isotope": "39K", "quadrupole_coupling_size_MHz": 6.42, "highest_NQR_line_MHz": 3.22}, "Tl1": {"Vzz_1e21_V_per_m2": 31.4, "asymmetry": 0.95}, "Tl2": {"Vzz_1e21_V_per_m2": 18.6, "asymmetry": 0.48}, "Ru": {"Vzz_1e21_V_per_m2": 6.24, "asymmetry": 0.77, "isotope": "101Ru", "quadrupole_coupling_size_MHz": 69.4, "highest_NQR_line_MHz": 19.1}, "O1": {"Vzz_1e21_V_per_m2": 4.54, "asymmetry": 0.85, "isotope": "17O", "quadrupole_coupling_size_MHz": 2.81, "highest_NQR_line_MHz": 0.761}, "O2": {"Vzz_1e21_V_per_m2": 5.64, "asymmetry": 0.42, "isotope": "17O", "quadrupole_coupling_size_MHz": 3.49, "highest_NQR_line_MHz": 1.01}, "O3": {"Vzz_1e21_V_per_m2": 4.93, "asymmetry": 0.68, "isotope": "17O", "quadrupole_coupling_size_MHz": 3.05, "highest_NQR_line_MHz": 0.852}}}, "ground_state": {"method": "r²SCAN", "program": "dft", "energy_above_hull_meV_per_atom": 30, "magnetic_order": "antiferromagnetic", "kind_of_order_is_decided_in_this_method": false}, "notes_on_the_results": {"notes": ["At Tl1, Tl2, Ru, O1, O2 and O3, a coarser mesh of k-points may change the gradient by up to a quarter, or by 0.04 × 10²¹ V/m² where it is small.", "Where the asymmetry is near 1, Vzz's sign and axis say little.", "The remaining notes are on the crystal's structure and ground state.", "The magnetic order is undecided, since the lowest states are too close to rank with confidence."]}, "run_times": {"this_property": ["r²SCAN single point with electric field gradients, 2 runs (30 atoms, spin-polarised): 36 s (108 k-points) and 85 s (240 k-points) on 16 vCPUs (Intel Xeon)."]}}